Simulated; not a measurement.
{"formula": "Cs3K2CuP2", "space_group": "R-3m", "property": "spin–orbit splittings at the band edges", "method": {"name": "r²SCAN with spin–orbit coupling", "program": "dft", "known_error": "In our tests on 11 semiconductors with no atom heavier than tellurium, r²SCAN's split-off energies were typically 5% under the measured ones (in Carrier and Wei, arXiv:cond-mat/0403409), while its gaps are usually too narrow, and its spin splittings have had only one test against measurement (Sakano et al., arXiv:1205.3005)."}, "notes": ["The bands, and so the gap, were made self-consistent with spin–orbit coupling, with no atom moved.", "The crystal has an inversion, which with time reversal keeps every level twofold, so no band's spins are split.", "Coordinates of k are in the reciprocal axes of the conventional cell.", "The remaining notes are on the crystal's structure and ground state.", "The gap in r²SCAN+rVV10 is typically 20 to 30% too narrow, by our tests."], "structure": {"cell": {"a": 5.884, "c": 25.954}, "sites": [["Cs", "3a", 0, 0, 0], ["Cs", "6c", 0, 0, 0.1406], ["K", "6c", 0, 0, 0.2862], ["Cu", "3b", 0, 0, 0.5], ["P", "6c", 0, 0, 0.414]], "relaxed_in": "r²SCAN+rVV10", "starting_structure": "a guess, made by putting other elements into another crystal's structure, and relaxing or resizing it with learned potentials"}, "values": {"r²SCAN_gap_without_the_coupling_eV": 1.56, "r²SCAN_gap_with_the_coupling_eV": 1.54, "valence_top_at": "zone-boundary point k = (0, 0, 1.5)", "conduction_bottom_at": "zone-boundary point k = (0, 0, 1.5)", "valence_spin_splitting_meV": 0, "valence_spin_splitting_coefficient_α_eV_Å": 0, "conduction_spin_splitting_meV": 0, "conduction_spin_splitting_coefficient_α_eV_Å": 0}, "ground_state": {"method": "r²SCAN+rVV10", "program": "dft", "energy_above_hull_meV_per_atom": 0, "magnetic_order": "none"}, "notes_on_the_results": {"notes": ["Without the coupling, neither edge is a threefold level that lies clear of the other bands, so no split-off energy is given."]}, "run_times": {"this_property": ["r²SCAN single point, 2 runs (8 atoms): 4 s (32 k-points) and 7 s (196 k-points) on 4 vCPUs (Intel Xeon).", "r²SCAN single point with band energies, 2 runs (8 atoms, 32 k-points): 8 s (bands at 40 k-points) and 17 s (bands at 24 k-points) on 4 vCPUs (Intel Xeon).", "r²SCAN+SOC single point with band energies (8 atoms, 32 k-points, with a search for the band edges over many further k-points): 13 s on 16 vCPUs (Intel Xeon).", "Together these used 5.9 vCPU-minutes."]}}